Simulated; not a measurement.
{"property": "migration barrier of a dopant or an impurity", "host": "GaN", "host_structure": "wurtzite", "guest": "S", "defect": "interstitial S", "charge": 0, "unpaired_electrons": 0, "choice_of_charge": "A rough first look in r²SCAN tried the charges +2, 0 and −2, and set aside −2, for which it had no lowest form that held its carriers. This one was taken as the lowest of the rest over part of the gap. It needn't be the stable one at a given Fermi level.", "definition": "The highest point of the lowest path that was found on which the guest can travel without end in at least one direction, counted from the defect's lowest form (a form is a relaxed local minimum), at a fixed charge and spin. As for diffusion in equilibrium, the path needn't pass through that form, though a guest that starts there has to get out of it first. The guest may take a host atom's site while that atom stays beside it (within 3.3 Å for the lowest form, unless the path has a lower one, and about 4.7 Å on the way, or 0.3 Å more in the larger cell). It leaves out the energy to form the defect, and any trapping at others.", "method": "Plane-wave PAW DFT in our DFT code, on the host's r²SCAN lattice, with the supercell fixed and all atoms free. Forms were relaxed from many starts and joined by climbing-image elastic bands, in r²SCAN at 420 eV, in 96 sites with one mean-value k-point. The search then went on from its low forms and hops in 300 sites with one mean-value k-point. In all it took 119 relaxations and 98 bands in r²SCAN. r²SCAN's barrier is from single points on the deciding structures, at 520 eV with 2×2×2 k-points. HSE06's adds to each of those the change from r²SCAN to HSE06 in the 96-site cell, where both relaxed the forms and the bands. HSE06 had no search of its own. The barrier has no spin polarisation. Single points at 420 eV, with the searches' k-points, then tested the lowest form and the highest saddle against r²SCAN's triplet and, if that lay under 2.5 eV above, against a start with opposite spins. Warnings about magnetism can come from those. There is no zero-point, thermal, spin–orbit or added dispersion term.", "known_errors": "Against measured barriers of interstitials, r²SCAN missed 13 in covalent semiconductors, mostly silicon, by 0.11 eV on average (at worst 0.75 too low); 5 of H, Li and He in TiO₂, SnO₂ and In₂O₃ by 0.42 eV on average (at worst 1.15 too low); and 10 loosely measured ones, most in nitrides, by 0.43 eV on average (at worst 1.15 too low). HSE06 did about as well. None was of a halogen or in HfO₂, ZrO₂ or Al₂O₃, and a measured barrier can include trapping or be along a harder direction. The search can miss a lower form or path. A second one, with other random starts and twice the effort, moved 3 of 97 barriers by over 0.1 eV. VASP, on the same structures, came within 0.02 eV of 18 r²SCAN barriers of closed-shell defects in hosts with a gap, on average, and 0.11 at worst.", "migration_barrier_eV": {"r2SCAN": 1.2, "HSE06": 1.27}, "r2SCAN_barrier_is_for_travel": "within the (0 0 1) plane", "directions": {"about": "These are r²SCAN's as relaxed, and those by extent count from form A. Directions and planes are in the conventional cell, and stand for their equivalents, which together may span more dimensions than one path does. All but the lowest had a lighter search, and so are upper bounds.", "r2SCAN_barriers_by_extent_of_travel_eV": {"within the (0 0 1) plane": 1.21, "in all three dimensions": 1.28}}, "path": {"about": "Structures and energies here are r²SCAN's as relaxed, before the final single points, and energies count from form A. A letter stands for all of a form's copies by symmetry, and a hop may be taken either way. Up to five of the lowest forms are listed, with those on the path. Other atoms than those named may lie well off their sites.", "forms": {"A": {"r2SCAN_energy_eV": 0.0, "is": "S 0.7 Å from a site of N, with a displaced N atom 1.6 Å from it. Nearest to the guest are 1 N at 1.64 Å."}, "B": {"r2SCAN_energy_eV": 0.11, "is": "S on a site of N, with a displaced N atom 3.3 Å from it. Nearest to the guest are 4 Ga at 2.25 to 2.27 Å."}, "C": {"r2SCAN_energy_eV": 0.2, "is": "S on a site of N, with a displaced N atom 3.0 Å from it. Nearest to the guest are 4 Ga at 2.24 to 2.26 Å."}, "D": {"r2SCAN_energy_eV": 0.24, "is": "S 0.8 Å from a site of N, with a displaced N atom 1.6 Å from it. Nearest to the guest are 1 N at 1.61 Å."}, "E": {"r2SCAN_energy_eV": 0.26, "is": "S on a site of N, with a displaced N atom 3.3 Å from it. Nearest to the guest are 4 Ga at 2.25 to 2.27 Å."}, "F": {"r2SCAN_energy_eV": 0.47, "is": "S between the sites. Nearest to the guest are 1 N at 1.71 Å and 1 Ga at 2.09 Å."}}, "hops": [{"hop": 1, "between": ["A", "D"], "largest_moves": "N by 1.6 Å and S by 0.8 Å", "r2SCAN_energies_along_it_eV": [0.0, 0.27, 0.51, 0.48, 0.32, 0.24]}, {"hop": 2, "between": ["F", "D"], "largest_moves": "S by 1.5 Å", "r2SCAN_energies_along_it_eV": [0.48, 1.21, 0.8, 0.48, 0.38, 0.26], "is_the_highest": true}, {"hop": 3, "between": ["F", "D"], "largest_moves": "N by 0.8 Å", "r2SCAN_energies_along_it_eV": [0.48, 0.49, 0.41, 0.29, 0.26]}], "a_sequence_of_hops_that_repeats": [1, 2, 3, 1], "at_the_highest_saddle": "Nearest to the guest are 2 N at 1.98 Å and 1 Ga at 2.05 Å."}, "r2SCAN_as_relaxed_by_sites_in_the_supercell_eV": {"96": 1.29, "300": 1.22, "96, for the larger cell's form and saddle": 1.31}, "structures": {"about": "The cells are the host's r²SCAN ones. The atoms are those within 4.5 Å of the guest, in Å from it, as r²SCAN relaxed them. The saddle needn't lie beside the lowest form.", "space_group": "P6_3mc (186)", "conventional_cell_ang": [[3.183, 0.0, 0.0], [-1.591, 2.757, 0.0], [0.0, 0.0, 5.183]], "supercell_ang": [[0.0, 0.0, 15.55], [15.915, 0.0, 0.0], [-7.957, 13.783, 0.0]], "lowest_form": ["S 0.00 0.00 0.00", "N 0.95 -0.55 1.23", "Ga 0.45 -0.26 -2.08", "Ga -1.59 0.91 1.14", "N -1.23 0.71 -2.31", "Ga 2.32 0.73 1.23", "Ga 0.53 -2.37 1.23", "N -1.27 2.66 0.40", "N -2.94 -0.23 0.40", "Ga -1.18 2.52 -1.56", "Ga -2.77 -0.24 -1.56", "N 0.46 -2.16 -2.30", "N 2.10 0.68 -2.30", "N 2.04 2.48 0.43", "N -1.13 -3.00 0.43", "N -1.21 0.70 3.00", "Ga 0.48 -0.28 3.42", "Ga 2.02 2.47 -1.53", "Ga -1.13 -2.98 -1.53", "Ga 0.42 3.40 1.06", "Ga -2.74 -2.06 1.06", "N 3.73 -0.26 0.39", "N 2.09 -3.11 0.39", "N 2.16 0.74 3.16", "N 0.43 -2.24 3.16", "Ga 3.64 -0.26 -1.56", "Ga 2.04 -3.03 -1.56", "N 0.43 3.40 -2.18", "N -2.73 -2.08 -2.18", "Ga 3.63 -2.09 1.05", "Ga -1.21 0.70 -4.24"], "highest_saddle": ["S 0.00 0.00 0.00", "N -1.98 0.03 -0.07", "N 1.98 0.03 -0.07", "Ga 0.00 1.74 1.09", "Ga -1.64 -1.72 0.71", "Ga 1.64 -1.72 0.71", "Ga -1.64 0.22 -1.97", "Ga 1.64 0.22 -1.97", "N 0.00 -2.68 0.07", "N 0.00 1.19 -2.58", "N 0.00 1.29 2.88", "Ga 0.00 -2.54 -1.88", "N 0.00 3.25 0.06", "N -1.59 -1.63 -2.56", "N 1.59 -1.63 -2.56", "N -1.59 -1.59 2.66", "N 1.59 -1.59 2.66", "Ga -3.26 1.16 0.71", "Ga 3.26 1.16 0.71", "Ga 0.00 3.00 -1.91", "Ga -1.61 0.24 3.31", "Ga 1.61 0.24 3.31", "Ga 0.00 -2.52 3.29", "N -3.23 -2.60 0.06", "N 3.24 -2.60 0.06", "N -3.22 1.19 -2.57", "N 3.22 1.19 -2.57", "N -3.18 1.18 2.67", "N 3.19 1.18 2.67", "N -3.18 3.01 0.07", "N 3.18 3.01 0.07", "Ga -1.66 4.03 0.72", "Ga 1.66 4.03 0.72", "Ga -3.18 -2.52 -1.89", "Ga 3.18 -2.52 -1.89"]}, "warnings_in_any_run_including_those_set_aside": {"cutoff_below_recommended": "The cutoff of 420 eV is below the recommended 500 eV.", "neb_end_point": "The first end point is at least 0.403 eV higher than another geometry on the same side of the energy maximum, so the barrier from this end point is underestimated.", "barrier_in_doubt": "The path is highest at an end point, so it has no barrier, to the accuracy of force_tolerance.", "lost_moment": "An atom or the cell lost its initial magnetic moment."}, "run_times": ["a first look at one charge, with several r²SCAN relaxations side by side, in our DFT code (97 atoms): 327 s on 16 vCPUs (AMD EPYC).", "a stretch of the search, which is many r²SCAN relaxations and elastic bands, in our DFT code, 4 runs (97 to 301 atoms): 2,605 to 6,361 s each on 16 vCPUs (AMD EPYC).", "r²SCAN single point, in our DFT code, 2 runs (97 atoms): 17 to 23 s each on 16 vCPUs (AMD EPYC).", "r²SCAN single point, at the higher cutoff and on the finer mesh, in our DFT code, 4 runs (301 atoms): 436 to 457 s each on 16 vCPUs (AMD EPYC).", "relaxations in r²SCAN and then in HSE06, in our DFT code, 2 runs (97 atoms): 84 to 95 s each on 16 vCPUs (AMD EPYC).", "elastic bands in r²SCAN and then in HSE06, with their ends' relaxations, in our DFT code, 2 runs (97 atoms): 417 to 618 s each on 16 vCPUs (AMD EPYC).", "HSE06 single point, in our DFT code (97 atoms): 64 s on 16 vCPUs (AMD EPYC).", "r²SCAN single points that test a closed shell against spin-polarised states, in our DFT code, 3 runs (97 to 301 atoms): 50 to 725 s each on 16 vCPUs (AMD EPYC)."]}